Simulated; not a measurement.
{"formula": "RaCrS2", "space_group": "P4/nmm", "property": "orbital make-up of the electronic states", "method": {"name": "r²SCAN+rVV10, with Löwdin's projections of the states", "program": "our DFT code", "known_error": "In our tests on 61 crystals, our DFT code and VASP agreed within 0.05 eV on a centre and 1 point on a share nine times in ten, but another choice of orbitals often changes a share by 10 to 60% of itself, and typically moves a centre by 0.1 eV, or by 0.3 for an early metal's d and 0.7 for a metal's p."}, "notes": ["Our DFT code projects the states on free atoms' orbitals, made orthogonal by Löwdin's method, and our own script averages over energy, so counts and shares are approximate.", "A shell's centre is the mean energy of the middle 80% of its filled states, over all its element's atoms, and its marks are the means around their 10% and 90% points. Its count includes its share of the bonds, so a formally empty shell has one too.", "Energies are from the Fermi level, and states are counted down to −17 eV. A shell may have gaps between its marks, so its centre is a mean and needn't be a level. Weight in a distant band can pull a mark far out, and the centre too.", "Densities of states are of both spins, and are converged to about 5%, except beside narrow peaks and in dips. Those at the Fermi level are averaged over about 0.1 eV, so beside a steep edge they take in its tail.", "The rest of the states lies in shells that aren't named, such as most elements' outer s, or in no orbital, as between the atoms. Most metals' empty p shells aren't projected on, so their neighbours' counts and shares take in part of that weight.", "The empty d shell of Ra is projected on for the shares, and not for the counts.", "The d shell of Ra is wide enough to take in part of the neighbours' states, so its weight at the Fermi level can be too high.", "The values leave out spin–orbit coupling.", "The remaining notes are on the crystal's structure and ground state.", "Nearly all the compounds of Ra from which the hull is built are copies of like elements' compounds, so a missing competing phase is likelier than usual.", "r²SCAN+rVV10 can give a metal moments that are too large, or that the real one lacks, and can choose the wrong order."], "caution": "The crystal's structure or ground state is in some doubt; see the notes after the results.", "structure": {"origin_choice": 2, "cell": {"a": 4.655, "c": 9.243}, "sites": [["Ra", "2c", 0.25, 0.25, 0.3084], ["Cr", "2c", 0.25, 0.25, 0.9173], ["S", "2a", 0.75, 0.25, 0], ["S", "2c", 0.25, 0.25, 0.6545]], "relaxed_in": "r²SCAN+rVV10", "starting_structure": "a calculated one, made by putting other elements into a structure from the Materials Project or the Crystallography Open Database, with its cell estimated from like compounds, by learned potentials and a fit to DFT's volumes"}, "values": {"filled_shells": {"Cr 3d": {"electrons_per_atom": 4.8, "centre_eV": -2.56, "lower_mark_eV": -5.7, "upper_mark_eV": -1.0}, "S 3p": {"electrons_per_atom": 5.1, "centre_eV": -3.8, "lower_mark_eV": -6.0, "upper_mark_eV": -2.1}}, "states_at_the_fermi_level_per_eV_per_atom": 0.097, "mean_states_per_eV_per_atom_in_ranges_from_the_fermi_level": {"−1.5 to 0 eV": 0.32, "−0.3 to 0 eV": 0.14, "0 to 0.3 eV": 0.23, "0 to 1.5 eV": 0.26}, "shares_at_the_fermi_level_percent": {"Cr 3d": 65, "S 3p": 21, "Ra 6d": 3, "the rest": 11}, "states_at_the_fermi_level_per_eV_per_atom_of_its_element": {"Ra 6d": 0.01, "Cr 3d": 0.25, "S 3p": 0.041}}, "ground_state": {"method": "r²SCAN+rVV10", "program": "our DFT code", "energy_above_hull_meV_per_atom": 0, "magnetic_order": "antiferromagnetic", "kind_of_order_is_decided_in_this_method": false}, "notes_on_the_results": {"notes": ["Within 1.5 eV of the Fermi level the density of states, per eV and atom and averaged over about 0.1 eV, is highest (0.78) at −1.10 eV. It stays above half of that from −1.88 to −0.88 eV, which reaches beyond those 1.5 eV. Within 1.5 eV of the Fermi level it is lowest (0.097) at the Fermi level.", "The remaining notes are on the crystal's structure and ground state.", "The magnetic order is undecided, since the lowest states are too close to rank with confidence.", "The Cr ions lie on a symmetry axis and, by a rough count from the net moment, may have their d level partly filled, and no run started from a Jahn–Teller distortion that alternates from ion to ion. So r²SCAN+rVV10 could have missed a gap that needs such a distortion, or an order of the orbitals or charges.", "The ground state's bands, in r²SCAN+rVV10, touch or overlap only slightly, and that functional can close a real gap."]}, "run_times": {"this_property": ["Our DFT code, r²SCAN+rVV10 single point with density of states, 2 runs (16 atoms, 192 k-points, 784-point k-mesh for the density of states, spin-polarised): 40 to 91 s each on 16 vCPUs.", "Of these, the runs added for the analysis of the shells (methods run: r²SCAN+rVV10) used 11 vCPU-minutes.", "Of these, the runs added for the analysis of the Fermi level (methods run: r²SCAN+rVV10) used 24 vCPU-minutes.", "A calculation may also rest on runs that weren't added for it."]}}